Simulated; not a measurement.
{"formula": "Ga3AlAs4", "space_group": "P-43m", "property": "point defect", "of": {"defect": "As on Al's site"}, "method": {"name": "DD-RSH-CAM supercell at one k-point, with the atoms relaxed from where r²SCAN left them after a search in PBEsol, and corrected for its size, with r²SCAN's changes of energy in a larger supercell of 96 atoms", "program": "VASP 6.6.1, with our DFT code for the band gap and the permittivities, and pydefect 0.10.1 for the correction", "known_error": "This sort of defect wasn't checked systematically, but donors' levels deeper than 0.1 eV were 0.4 eV from measured ones on average, and anion vacancies' 0.2 eV; those tests had no larger supercell and no relaxation in the hybrid."}, "notes": ["Only the nearest neighbours are listed, so longer bonds may be left out.", "The remaining notes are on the crystal's structure and ground state.", "The gap in r²SCAN is typically 20 to 30% too narrow, by our tests."], "values": {"host_band_gap_eV": 1.84, "stable_charges": [2, 1, 0], "transition_levels": [{"charges": "+2/+1", "above_valence_band_eV": 0.71, "below_conduction_band_eV": 1.13}, {"charges": "+1/0", "above_valence_band_eV": 1.11, "below_conduction_band_eV": 0.73}], "capture_of_a_carrier": {"charge_before": 0, "captures": "hole", "zero_phonon_line_eV": 1.11, "relaxation_energy_eV": 0.14, "mean_phonon_energy_meV": 25, "huang_rhys_factor": 5.9, "classical_barrier_to_nonradiative_capture_eV": 1.63, "emission_peak_if_radiative_eV": 0.97, "emission_width_at_300_K_eV": 0.21}}, "structure": {"cell": {"a": 5.671}, "sites": [["Ga", "3c", 0, 0.5, 0.5], ["Al", "1a", 0, 0, 0], ["As", "4e", 0.2498, 0.2498, 0.2498]], "relaxed_in": "r²SCAN", "starting_structure": "an ordered model of a disordered alloy, made by putting other elements into a structure from the Materials Project or the Crystallography Open Database and relaxing it with the learned potential PET-OMat"}, "ground_state": {"method": "r²SCAN", "program": "our DFT code", "energy_above_hull_meV_per_atom": 3, "magnetic_order": "none"}, "notes_on_the_results": {"notes": ["Charges from +2 to −2 were calculated, in a supercell of 48 atoms whose images lie 9.8 Å apart. There, at one mean-value k-point, away from Γ, VASP relaxed 14 defect structures with PBEsol, and then, with r²SCAN, the best at each charge that the defect held. A relaxation stops, often at its first step in the second functional, once it is predicted to gain under 4 meV more in the first or 8 meV in the second, and that gain is counted. One that runs out of steps may have up to 50 meV left. The size correction (after Kumagai and Oba) uses a static permittivity of 12.6.", "VASP then relaxed the perfect cell and five of the defect's structures in DD-RSH-CAM, on the same lattice. The perfect cell's atoms moved by up to 0.01 Å, which gained 0.01 eV, and the defect's structures were given the same moves beforehand. The valence-band top is the perfect cell's highest level, moved by r²SCAN's step from its k-point to the true top, and the gap of 1.8 eV is DD-RSH-CAM's by our DFT code. DD-RSH-CAM's share of exact exchange falls from 100% at short range to 9% at long range, which is the inverse of the crystal's electronic permittivity, and is half way between at 0.4 Å.", "With r²SCAN, VASP also relaxed the states that are stable or nearly so in a larger supercell, of 96 atoms whose images lie 13.9 Å apart, and corrected them likewise. That changed their energies by +0.02 eV at +2, 0.00 eV at +1, +0.01 eV at 0 and −0.03 eV at −1. DD-RSH-CAM wasn't run in that cell, and its energies at those charges are given the same changes.", "As the Fermi level rises through the gap, the defect's charge goes from +2 to +1, then 0. (+2/+1) lies 0.71 eV above the valence-band top and 1.13 eV below the conduction-band bottom. (+1/0) lies 1.11 eV above the valence-band top and 0.73 eV below the conduction-band bottom. No negative state was found to be stable in the gap (though the crossing (0/−1) lies only 0.11 eV inside the conduction band).", "Counting from the valence-band top, the study from r²SCAN's energies, in HSE06's gap of 1.7 eV, has (+2/+1) at 0.51 eV; (+1/0) at 0.97 eV. That puts (+2/+1) 1.15 eV and (+1/0) 0.69 eV below HSE06's conduction-band bottom.", "At a charge of +2, it has 4 As at 2.45 Å, where Al had 4 As at 2.45 Å. At a charge of +1, with one unpaired electron and 81% of the atoms' spin on five As, it has 4 As at 2.53 Å, where Al had 4 As at 2.45 Å. At a charge of 0, it has 4 As at 2.59 Å, where Al had 4 As at 2.45 Å.", "At a charge of −2 it can rearrange, but the best such structure that was found misses being stable by 0.35 eV where it comes nearest: it has 3 As at 2.50 to 2.62 Å, where Al had 4 As at 2.45 Å, and lies 0.9 Å off the site.", "The defect's own relaxation in DD-RSH-CAM gained 0.01 eV at +2, 0.00 eV at +1, 0.00 eV at 0, 0.01 eV at −1 and 0.01 eV at −2.", "At a charge of 0 the defect can capture a hole from the valence-band top, which frees 1.11 eV. The atoms then move, by 1.6 amu^½ Å in mass-weighted distance, and give 0.14 eV to phonons, so the emission peaks at 0.97 eV. Of that relaxation, 0.03 eV is the correction for the cell's size, mostly for the ions' polarisation beyond it. The motion and its forces are only those within the cell. By the forces that set off that motion, the phonons' mean energy is 25 meV, and so the Huang–Rhys factor is 5.9. That makes the band 0.14 eV wide at half its height in the cold, and 0.21 eV at 300 K. The two states' parabolas cross 1.6 eV up, which is the classical barrier to capture without light. Any error in DD-RSH-CAM's gap passes into these energies. Stiff modes rule the phonons' mean energy, so the Huang–Rhys factor is a lower bound. This hybrid's light wasn't checked against measurement."]}, "run_times": {"this_property": ["Our DFT code, r²SCAN DFPT permittivity and Born charges with their ground state (8 atoms, 128 k-points, 432-point k-mesh for the density and further k-points of its own for the field's response): 56 s on 4 vCPUs (AMD EPYC).", "Our DFT code, RPA@r²SCAN dielectric matrix at one q-point with its ground state (8 atoms, 4 k-points, 761 empty bands, 150 eV screening cutoff): 10 s on 16 vCPUs (Intel Xeon).", "Our DFT code, DD-RSH-CAM single point (8 atoms, 5×5×5 k-mesh): 26 s on 16 vCPUs (AMD EPYC).", "Our DFT code, DD-RSH-CAM's screened stand-in single point with band energies (8 atoms, 5×5×5 k-mesh, bands at 1 k-point): 29 s on 16 vCPUs (AMD EPYC).", "Our DFT code, r²SCAN single point (8 atoms, 54 k-points): 5 s on 4 vCPUs (AMD EPYC).", "Our DFT code, HSE06 single point with band energies (8 atoms, 5×5×5 k-mesh, bands at 1 k-point): 34 s on 16 vCPUs (AMD EPYC).", "Our DFT code, r²SCAN single point with band energies (8 atoms, 5×5×5 k-mesh, bands at 4 k-points): 5 s on 4 vCPUs (AMD EPYC).", "Our DFT code, r²SCAN DFPT Γ-point phonons, permittivity and Born charges with their ground state (8 atoms, 128 k-points, 432-point k-mesh for the density and further k-points of its own for the field's response): 35 s on 16 vCPUs (AMD EPYC).", "pydefect, finite-size charge corrections, 23 runs: 1 to 3 s each on 4 vCPUs (AMD EPYC), summing to 47 s.", "Its runs, timed or not, include those on the perfect crystal, and the semilocal search for the defect's structures."]}}